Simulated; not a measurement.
{"formula": "YPt2Si2", "space_group": "P4/nmm", "property": "phonon-limited electrical resistivity", "method": {"name": "An attempt at harmonic phonons and their coupling to the electrons by linear response in PBEsol, with spin–orbit coupling, and then at the Boltzmann equation, whose result our own script scales to the converged plasma energy", "program": "dft"}, "notes": ["The second relaxation has no spin–orbit coupling.", "It's in PBEsol since we don't run r²SCAN's linear response with spin–orbit coupling."], "caution": "Some of these results are doubtful; see the notes after them.", "values": {"resistivity_300K_microohm_cm": null}, "structure": {"origin_choice": 2, "cell": {"a": 4.171, "c": 9.859}, "sites": [["Y", "2c", 0.25, 0.25, 0.2529], ["Pt", "2a", 0.75, 0.25, 0], ["Pt", "2c", 0.25, 0.25, 0.6243], ["Si", "2b", 0.75, 0.25, 0.5], ["Si", "2c", 0.25, 0.25, 0.8663]], "relaxed_in": "r²SCAN", "starting_structure": "a calculated one from the Materials Project"}, "ground_state": {"method": "r²SCAN", "program": "dft", "energy_above_hull_meV_per_atom": 0, "magnetic_order": "none"}, "notes_on_the_results": {"notes": ["No value is given. Its phonons are real at the calculated wavevectors but come out imaginary between them, as they do in a crystal that is nearly unstable, or on a mesh that is too coarse. One such is 2.6i meV, which may be a real instability or the interpolation's fault. There were 2 runs, in which the phonons' mesh, the k-points and the Fermi surface's mesh stood for supercells of the following widths. At 12, 35 and 94 Å, some phonons came out imaginary between the calculated wavevectors, and λ was 0.70. At 15, 31 and 92 Å, some phonons came out imaginary between the calculated wavevectors. No larger mesh was tried, by our limits on a calculation's memory and time. The last run that gave numbers is the one at 12, 35 and 94 Å.", "The run's numbers follow all the same. They may be far off.", "The DFT code relaxed the crystal again in PBEsol, where its volume is 1.6% smaller. Linear response gave its harmonic phonons and their coupling to the electrons, with spin–orbit coupling, on a mesh that stands for a supercell 12 Å wide. The electrons' smearing of 0.4 eV, with which the phonons were calculated, can hide a weak charge-density wave. For the sums over the Fermi surface, the phonons and their coupling were interpolated onto a much denser mesh.", "By the Boltzmann equation, phonons give a perfect crystal 39.1 μΩ cm at 300 K, as the inverse of its mean conductivity. It is 32.3 in the plane of a and b, and 68.0 along c.", "Carriers, in PBEsol: a plasma energy of 4.41 eV, 0.50 states per eV per atom at the Fermi level, and a root mean square speed of 0.50 × 10⁶ m/s. The plasma energy is a root mean square over directions. It is 4.92 in the plane of a and b, and 3.15 along c.", "Scattering: λ = 0.70, and λ_tr = 0.74 with each collision counted by how much it turns the current. Half of λ_tr comes from phonons under 10.4 meV. The lifetime, by Drude's formula, is 6.42 fs.", "In μΩ cm, the resistivity is 1207 λ_tr over the square of the plasma energy in eV, times 0.96 for how fully 300 K excites the phonons, and times 0.89 for the rest: the current favours the states that scatter least, and the bands change within kT of the Fermi level. With only the temperature and the phonons' excitation changed, as in Ziman's formula, it rises by 0.359% per K at 300 K, and falls to 7.27 μΩ cm at 77 K, where that formula errs high. Half of the resistivity at 77 K comes from phonons under 8.8 meV.", "The mean free path, weighted by the current, is 3.92 nm. A square wire 8 nm wide along a, the best of three directions at right angles, would have 44.1 μΩ cm, if its walls scatter every electron diffusely. Wires in other directions may differ: in our two tests on cubic metals, they gave up to 7% more in NiAl, and about twice as much in ReO₃.", "By Drude's formula, the resistivity is scaled from the plasma energy on the Fermi surface's mesh to the converged one. The mean free path isn't scaled, and its change with the mesh isn't given. With an eighth of the points on the mesh for the Fermi surface, the resistivity comes out within 1%, and the wire's differs by under 1%. The full mesh's density of states is within 3% of the converged one. These numbers are from the run at 12, 35 and 94 Å. At q = (0, 0, 0.5), q = (0.5, 0, 0.5) and q = (0.5, 0.5, 0.5) in the reciprocal axes of the cell that is given, where a distortion would double the primitive cell, the phonons are merely interpolated, so an instability there could be missed. The usual correction of the interpolated phonons, from a finer mesh of k-points, couldn't be had, so they are interpolated plainly, which can put λ a fifth or more off."], "on_the_method": {"known_error": "In our tests on 16 heavy metals it gave 0.6 to 1.3 times the measured resistivities, and typically 0.85 times. Those runs had passed the checks that this one failed."}}, "run_times": {"this_property": ["PBEsol single point, 2 runs (10 atoms): 6 s (64 k-points) and 13 s (576 k-points) on 4 vCPUs.", "PBEsol relaxation (10 atoms, 256 k-points, 5 steps): 11 s on 4 vCPUs (Intel Xeon).", "PBEsol+SOC DFPT electron–phonon coupling with its ground state, Boltzmann resistivity and Eliashberg equations (10 atoms, 216 k-points, 8-point q-mesh, 4,096-point fine k- and q-mesh): 86 min on 60 vCPUs (Intel Xeon).", "PBEsol+SOC DFPT electron–phonon coupling with its ground state, Boltzmann resistivity and Eliashberg equations, completed despite an imaginary phonon (10 atoms, 128 k-points, 16-point q-mesh, 3,456-point fine k- and q-mesh): 50 min on 60 vCPUs (Intel Xeon).", "Together these used 136 vCPU-hours."]}}